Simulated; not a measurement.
{"formula": "CoNiCuGe2", "space_group": "Pmma", "property": "orbital make-up of the electronic states", "method": {"name": "r²SCAN, with Löwdin's projections of the states", "program": "our DFT code", "known_error": "In our tests on 61 crystals, our DFT code and VASP agreed within 0.05 eV on a centre and 1 point on a share nine times in ten, but another choice of orbitals often changes a share by 10 to 60% of itself, and typically moves a centre by 0.1 eV, or by 0.3 for an early metal's d and 0.7 for a metal's p."}, "notes": ["Our DFT code projects the states on free atoms' orbitals, made orthogonal by Löwdin's method, and our own script averages over energy, so counts and shares are approximate.", "A shell's centre is the mean energy of the middle 80% of its filled states, over all its element's atoms, and its marks are the means around their 10% and 90% points. Its count includes its share of the bonds, so a formally empty shell has one too.", "Energies are from the Fermi level, and states are counted down to −12 eV, or −17 for Ge 4s and Ge 4p. A shell may have gaps between its marks, so its centre is a mean and needn't be a level. Weight in a distant band can pull a mark far out, and the centre too.", "Densities of states are of both spins, and are converged to about 5%, except beside narrow peaks and in dips. Those at the Fermi level are averaged over about 0.1 eV, so beside a steep edge they take in its tail.", "The rest of the states lies in shells that aren't named, such as most elements' outer s, or in no orbital, as between the atoms. Most metals' empty p shells aren't projected on, so their neighbours' counts and shares take in part of that weight.", "The remaining notes are on the crystal's structure and ground state.", "r²SCAN puts the magnetic metals Cr, Fe and Co too low in energy beside many of their compounds, so one that has been made can seem unstable, most of all where that element is among its competing phases."], "caution": "The crystal's structure or ground state is in some doubt; see the notes after the results.", "values": {"filled_shells": {"Co 3d": {"electrons_per_atom": 8.0, "centre_eV": -2.11, "lower_mark_eV": -4.4, "upper_mark_eV": -0.7}, "Ni 3d": {"electrons_per_atom": 8.9, "centre_eV": -2.4, "lower_mark_eV": -4.4, "upper_mark_eV": -1.0}, "Cu 3d": {"electrons_per_atom": 9.7, "centre_eV": -3.54, "lower_mark_eV": -4.9, "upper_mark_eV": -2.2}, "Ge 4s": {"electrons_per_atom": 1.5, "centre_eV": -9.47, "lower_mark_eV": -11.7, "upper_mark_eV": -4.4}, "Ge 4p": {"electrons_per_atom": 3.0, "centre_eV": -4.3, "lower_mark_eV": -7.8, "upper_mark_eV": -1.3}}, "states_at_the_fermi_level_per_eV_per_atom": 0.41, "mean_states_per_eV_per_atom_in_ranges_from_the_fermi_level": {"−1.5 to 0 eV": 0.82, "−0.3 to 0 eV": 0.44, "0 to 0.3 eV": 0.34, "0 to 1.5 eV": 0.42}, "shares_at_the_fermi_level_percent": {"Co 3d": 33, "Ge 4p": 27, "Ni 3d": 24, "Cu 3d": 5, "Ge 4s": 3, "the rest": 7}, "states_at_the_fermi_level_per_eV_per_atom_of_its_element": {"Co 3d": 0.69, "Ni 3d": 0.5, "Cu 3d": 0.11, "Ge 4s": 0.033, "Ge 4p": 0.28}}, "structure": {"cell": {"a": 5.001, "b": 3.825, "c": 6.65}, "sites": [["Co", "2a", 0, 0, 0], ["Ni", "2e", 0.25, 0, 0.3355], ["Cu", "2d", 0, 0.5, 0.5], ["Ge", "2e", 0.25, 0, 0.6927], ["Ge", "2f", 0.25, 0.5, 0.1163]], "relaxed_in": "r²SCAN", "starting_structure": "a calculated one, made by putting other elements into a structure from the Materials Project or the Crystallography Open Database and relaxing it with the learned potential PET-OMat"}, "ground_state": {"method": "r²SCAN", "program": "our DFT code", "energy_above_hull_meV_per_atom": 24, "magnetic_order": "antiferromagnetic"}, "notes_on_the_results": {"notes": ["Within 1.5 eV of the Fermi level the density of states, per eV and atom and averaged over about 0.1 eV, is highest (1.20) at −1.15 eV. Within 1.5 eV of the Fermi level it is lowest (0.33) at +0.15 eV.", "The remaining notes are on the crystal's structure and ground state.", "DFT often gives a metal weak moments that the real one lacks, so this one's may not be real."]}, "run_times": {"this_property": ["Our DFT code, r²SCAN single point with density of states (20 atoms, 252 k-points, 1,300-point k-mesh for the density of states, spin-polarised): 1.7 min on 16 vCPUs (AMD EPYC)."]}}